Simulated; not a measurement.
{"formula": "Mg4AgSn", "space_group": "C2/c", "property": "Mössbauer parameters", "of": {"nucleus": "119Sn"}, "method": {"name": "r²SCAN", "program": "dft", "known_error": "In our tests its isomer shifts missed 27 measured ones by 0.12 mm/s on average, and its splittings were typically a quarter off, and too large for tin(II)."}, "notes": ["The parameters are for atoms at rest. Velocities are for the γ ray of 23.87 keV. The splitting has the sign of eQVzz, for the excited level's tabulated quadrupole moment Q of −132 mb (Stone, IAEA, INDC(NDS)-0833, 2021).", "The isomer shift is against CaSnO₃ or SnO₂, from the density at the nucleus by a straight line that is fitted to the measured shifts of 27 sites. How well it ranks similar crystals hasn't been tested.", "Spin–orbit coupling is left out, which can move the gradients at and beside Sn. In our tests it moved some heavy elements' by next to nothing, and Bi's in Bi₂Se₃ by over half."], "values": {"sites": {"Sn": {"isomer_shift_mm_per_s": 2.2, "quadrupole_splitting_mm_per_s": 0.78, "Vzz_1e21_V_per_m2": -9.25, "asymmetry": 0.26, "Vzz_axis": "along b"}}}, "structure": {"cell": {"a": 8.093, "b": 12.541, "c": 5.56, "beta": 109.87}, "sites": [["Mg", "8f", 0.1066, 0.1813, 0.0576], ["Mg", "8f", 0.2045, 0.4115, 0.3577], ["Ag", "4e", 0, 0.0016, 0.25], ["Sn", "4e", 0, 0.6234, 0.25]], "relaxed_in": "r²SCAN", "starting_structure": "a calculated one from the Alexandria database"}, "ground_state": {"method": "r²SCAN", "program": "dft", "energy_above_hull_meV_per_atom": 93, "magnetic_order": "none"}, "notes_on_the_results": {"notes": ["By Löwdin's projections, Sn's valence shell holds 1.82 s and 4.18 p electrons, of which the p orbital along the axis of Vzz holds 1.45 electrons, and the two across it 1.36 each on average. These counts move charge from anions to cations, so they compare only between sites with like neighbours, and to about 0.03 electron. In our tests an imbalance of under 0.2 electron followed the gradient poorly. In a few test crystals an s electron was worth about +3.6 mm/s of shift, and a p electron −0.4."]}, "run_times": {"this_property": ["r²SCAN single point with electric field gradients, 2 runs (12 atoms): 14 s (360 k-points) and 26 s (768 k-points) on 16 vCPUs (AMD EPYC).", "r²SCAN single point (12 atoms, 360 k-points): 18 s on 16 vCPUs (AMD EPYC).", "Together these used 15 vCPU-minutes."]}}